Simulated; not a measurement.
{"formula": "SrGeTeO6", "space_group": "P312", "property": "pair of antisites", "of": {"defect": "Ge and Te on each other's sites", "charge": 0}, "method": {"name": "r²SCAN supercell, relaxed in a fixed cell", "program": "dft", "known_error": "It wasn't checked against measurement; in our tests larger cells changed it by up to 0.52 eV, and may change it by more where the two atoms aren't neighbours or leave their sites."}, "notes": ["Two nearby atoms of unlike elements, from among Ge, Sr and Te, were exchanged in a supercell of 72 atoms that repeats every 10.2 Å, and all atoms were relaxed in the fixed cell.", "Only the neutral defect was calculated, though in a crystal with a gap a charged one may cost less.", "The values leave out spin–orbit coupling.", "The remaining notes are on the crystal's structure and ground state.", "The gap in r²SCAN is typically 20 to 30% too narrow, by our tests."], "values": {"energy_to_exchange_two_nearby_atoms_eV": 1.28}, "structure": {"cell": {"a": 5.079, "c": 5.442}, "sites": [["Sr", "1a", 0, 0, 0], ["Ge", "1d", "1/3", "2/3", 0.5], ["Te", "1f", "2/3", "1/3", 0.5], ["O", "6l", 0.004, 0.3823, 0.6977]], "relaxed_in": "r²SCAN", "starting_structure": "a measured one from the Crystallography Open Database"}, "ground_state": {"method": "r²SCAN", "program": "dft", "energy_above_hull_meV_per_atom": 0, "magnetic_order": "none"}, "notes_on_the_results": {"notes": ["The cheapest pair is Ge–Te (2.93 Å), whose exchange takes 1.28 eV.", "The mean distance to the atoms that were nearest to each site goes from 1.90 to 1.93 Å with Te on Ge's site (6 O) and from 1.93 to 1.92 Å with Ge on Te's site (6 O, which end at 1.85 to 2.04 Å).", "The crystal's gap in r²SCAN is 4.00 eV, and the swap leaves 8.0 electrons in it, about 0.4 eV above the valence band. Further filled levels lie up to about 0.2 eV above the valence band.", "A learned potential (PET-OMat) gave DFT its first guess, and found no other low minimum by pushing the atoms around this pair, leaving aside any in which it goes back. Further pairs were relaxed only with that potential, which puts Ge–Sr (4.00 Å) and Sr–Te (4.00 Å) higher, though it can misrank them."]}, "run_times": {"this_property": ["The learned potential PET-OMat, relaxations of a supercell with an antisite pair (72 atoms, 3 defect positions): 80 s on 16 vCPUs (AMD EPYC).", "r²SCAN relaxation in a fixed cell, 2 runs (72 atoms, 2×2×2 k-mesh, 5 steps): 21 to 35 s each on 16 vCPUs (AMD EPYC).", "r²SCAN single point, 3 runs (72 atoms): from 26 s (2×2×2 k-mesh, spin-polarised) to 35 s (3×3×3 k-mesh) on 16 vCPUs (AMD EPYC), summing to 88 s.", "r²SCAN single point (9 atoms, 6×6×6 k-mesh): 10 s on 4 vCPUs (Intel Xeon Platinum 8488C).", "Together these used 60 vCPU-minutes.", "Its runs, timed or not, include those on the perfect crystal."]}}